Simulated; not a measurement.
{"formula": "Cr2PaTiO8", "space_group": "I-4m2", "property": "refractive index and optical absorption", "method": {"name": "r²SCAN+U by independent particles, moved to HSE06's gap, without excitons, local fields, phonons or spin–orbit coupling", "program": "dft", "known_error": "We have no test on magnets, and in our tests on 54 other crystals with direct gaps over 1.2 eV, it missed the refractive index measured below the gap by 3% on average."}, "notes": ["The onsets share the error of HSE06's gap. In our tests on 44 magnetic insulators of 3d metals, HSE06 missed the measured gap, mostly an edge of absorption, by 0.7 eV on average, and was usually too wide.", "Coordinates of k are in the reciprocal axes of the conventional cell.", "The remaining notes are on the crystal's structure and ground state.", "Few compounds of Pa have been made, so a missing competing phase is likelier than usual.", "In our tests on oxides, the gap in r²SCAN with a U missed measured ones by 0.5 eV on average, and was about as often too wide as too narrow.", "r²SCAN+U can choose the wrong magnetic order, or give one to a crystal that really has none."], "caution": "Some of these results are doubtful; see the notes after them.", "structure": {"cell": {"a": 6.65, "c": 6.493}, "sites": [["Cr", "2a", 0, 0, 0], ["Cr", "2c", 0, 0.5, 0.25], ["Pa", "2b", 0, 0, 0.5], ["Ti", "2d", 0, 0.5, 0.75], ["O", "8i", 0.1955, 0, 0.1834], ["O", "8i", 0.3227, 0, 0.5314]], "relaxed_in": "r²SCAN+U (U = 1 eV on Cr and 1.4 eV on Ti)", "starting_structure": "a calculated one from the Alexandria database"}, "values": {"refractive_index_at_long_wavelengths": 2.4, "electronic_permittivity": 5.78, "refractive_index_at_589_nm": 2.61, "refractive_index_at_589_nm_by_polarisation": {"across c": 2.55, "along c": 2.74}, "birefringence_at_long_wavelengths": 0.159, "birefringence_at_589_nm": 0.196, "abbe_number": null, "onset_of_direct_absorption_at_1_per_μm_eV": 2.6, "onset_above_band_gap_eV": 0.34, "onset_of_direct_absorption_at_10_per_μm_eV": 2.76, "direct_absorption_at_589_nm_per_μm": 0, "efficiency_of_an_ideal_solar_cell_0.5_μm_thick_by_direct_absorption_percent": 9.5}, "ground_state": {"method": "r²SCAN+U", "program": "dft", "energy_above_hull_meV_per_atom": 267, "magnetic_order": "ferromagnetic"}, "notes_on_the_results": {"notes": ["Every transition is moved up by 1.28 eV, which makes the least direct gap 2.52 eV, as in HSE06. The band gap in HSE06 is 2.26 eV, and without phonons nothing is absorbed between the two.", "The transition across r²SCAN+U's least direct gap, at the zone-boundary point k = (0.5, 0.5, 0.5), is weak: its Kane energy 2|p|²/m is 0.07 eV, as a mean over polarisations (0.00 across c and 0.20 along c). No transition at that point up to 3.0 eV higher has a mean Kane energy of 1 eV.", "Some polarisation reaches 1 per μm at 2.53 eV, and at 2.68 eV all of them do, a spread of 0.16 eV. By axis, it is first reached at 2.68 eV across c and 2.53 eV along c.", "Up to 10 eV, the mean ε₂, smoothed by 0.1 eV, has peaks of 4.6 at 2.9 eV and 7.7 at 6.8 eV.", "The mean index rises by 0.3415 from 656 to 486 nm, for an Abbe number of 4.7, which doesn't count, since the crystal absorbs at or near those wavelengths.", "Sunlight (AM1.5G) offers 9.7 mA/cm² above the band gap of 2.26 eV, of which a film 500 nm thick on a mirror, with no reflection at its front, absorbs 5.3 by direct transitions. With only the radiative loss of a perfect absorber with that gap, a film's efficiency would be 9.5%. That is as uncertain as the absorption near the edge.", "The shift exceeds the gap that it corrects, so the strength of the absorption near the edge is uncertain. Where that absorption is strong, the index is uncertain too, even at long wavelengths. In a magnet one shift for all transitions is crude, and those within an ion's own shell, which colour many such crystals, are missing. If p, d or f levels of Pa form a band edge, spin–orbit coupling mixes them, which can brighten a weak or forbidden transition, though not one that parity forbids, and can shrink the spread between polarisations. r²SCAN+U misplaces the f levels of Pa, so the transitions from or to them are unreliable.", "The remaining notes are on the crystal's structure and ground state.", "The gap depends on the magnetic order: on the k-points of the final runs in r²SCAN+U, an order with opposed spins at +6.0 meV per Cr has a gap about 0.3 eV wider than the given order's."]}, "run_times": {"this_property": ["HSE06 single point with band energies (12 atoms, 4×4×4 k-mesh, bands at 1 k-point, spin-polarised): 66 s on 16 vCPUs (Intel Xeon).", "r²SCAN+U single point with independent-particle optics, 2 runs (12 atoms, 256 k-points, spin-polarised): 72 s (1 k-point for the optics, 43 empty bands) and 11 min (61 empty bands, k·p interpolation between the k-points) on 4 vCPUs (Intel Xeon).", "Together these used 66 vCPU-minutes."]}}